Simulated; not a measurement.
{"material": "amorphous SiO₂/largely crystalline HfO₂ with an oxide layer of 75% Ti and 25% Dy", "family": "dipole layers between amorphous silica and largely crystalline hafnia", "design": {"dopant": "Dy", "codopant": "Ti", "share": 75}, "added_cations_1e14_per_cm2": {"Dy": 1.81, "Ti": 5.44}, "method": "Learned potentials made this structure. NEP89 quenched the two films, and PET-MAD relaxed them, and then, with every mass set to 25 u, melted the middle of the stack at 5000 K, held it at 3200 K for 4.5 ps, cooled it to 1400 K in 9 ps and then to 100 K, and relaxed it. r²SCAN in our DFT code at 500 eV (PAW, Γ point, dipole correction) then relaxed it for up to 12 steps, towards 0.12 eV/Å. Atoms tagged 0 stayed where the potentials put them, and those tagged 2 moved as one body. The undoped stacks' and crystalline oxides' values were calculated beforehand in our DFT code, with the same PAW files. A threshold shift is the vacuum step of a blank, which is the same stack with a layer of HfO₂, less this stack's. The learned potential is poor for open 4f shells, so it melted Y in place of Dy, and only the DFT relaxation tells the two apart. There Dy is trivalent, with its 4f electrons held in the core, so their levels are left out of the gap.", "check_against_measurements": "This method missed its check: for six elements, differences between mean shifts were 0.32 V off, where 0.25 was allowed and predicting no change gives 0.44. That supports a large change's direction, and not its size. The other quantities are unchecked. Measured with Dy alone, in other stacks: about −0.25 V from a 1 nm cap, of which an unknown share reached the interface (Van Elshocht et al., Journal of Vacuum Science and Technology B 27, 209, 2009). Measured with Ti alone, in other stacks: about +0.25 V for 1 nm of its oxide (Maeng et al., Applied Physics Letters 96, 082905, 2010).", "limits": "There is no silicon channel, gate metal or fixed charge, and the layer was put at the interface by hand. The potentials have no explicit long-range electrostatics. PET-MAD's energies favour large dipoles more than r²SCAN's do, so it probably exaggerates differences between layers. The slab's free faces can set its gap. The melt's height is fixed by an assumed volume for each oxide, which the added thickness mostly repeats.", "note": "This is one small glass. Its step scatters from glass to glass by 0.6 to 1.2 V, depending on the layer, so only the mean of many is a prediction. A state's shares are as our DFT code divides it among the atoms, and another division would give other shares.", "caution": "Some of these results are doubtful; see the notes after them.", "zero_of_the_shifts": "The blank only adds HfO₂ to HfO₂, which should shift nothing, yet its vacuum step lies 0.26 ± 0.05 V from that of the stack with no layer, for an unknown cause. So the zero of these shifts is unsure by about that much, and those from the blank were mostly more negative than the measured ones. This layer's mean shift is negative from the blank and positive from the stack with no layer, so the calculation doesn't show which way it moves a threshold.", "threshold_shift_of_all_cells_V": {"mean": -0.011, "standard_error": 0.064, "cells": 127, "mean_from_the_stack_with_no_layer": 0.257}, "r2SCAN": {"vacuum_step_hafnia_less_silica_eV": -1.794, "slab_gap_eV": 3.032, "highest_filled_state_shares": {"O": 0.93, "Si": 0.0, "Hf": 0.06, "Ti": 0.0, "Dy": 0.0}, "lowest_empty_state_shares": {"O": 0.2, "Si": 0.01, "Hf": 0.02, "Ti": 0.78, "Dy": 0.0}, "threshold_shift_V": -0.064, "largest_force_left_eV_per_angstrom": 0.096, "dopants": {"Dy": {"effective_coordination_number": 5.17, "oxygen_bond_angstrom": 2.258, "share_of_its_oxygens_on_Si": 0.4, "share_of_its_oxygens_on_Hf": 0.3}, "Ti": {"effective_coordination_number": 4.32, "oxygen_bond_angstrom": 1.862, "share_of_its_oxygens_on_Si": 0.39, "share_of_its_oxygens_on_Hf": 0.48}}, "Si_O_Si_bridges": 42, "oxygens_on_one_Si": 12, "O_O_bonds": 0}, "structure_from_the_learned_potentials": {"cell_angstrom": [10.5, 10.5, 29.0], "elements": "O O Si O Si O O O O O Si Si O O O O O O O Si O O Si O O O O O Si O O O O Si O Si O Si O O Si O O O Si O O O Si O Si Si Si Si Si O O O O O O O O O Si Si Si Si O Si O Si Hf O O O Hf Hf O O O O O O Hf Hf O O O O O O O O O O O O O O O Hf Hf O O Hf Hf O O Hf Hf O O O Hf O O Hf Hf Hf O Hf O O O O O Hf O O Hf Hf O Hf O O O O Hf Hf O O Hf Hf O Ti Ti O O O Ti O Dy O Ti O Dy O O O Ti O O O Ti O O", "tags": "00010011011110000011101100110101000001010110010010111111110011111000000011221221212122212111122122222211211112222122112211212112221121111212111211111111111111111111111", "positions_angstrom": [[3.497, 2.172, 6.229], [4.709, 10.22, 8.556], [0.591, 2.062, 8.591], [7.435, 2.541, 9.342], [2.102, 1.363, 6.239], [1.678, 7.81, 5.131], [0.772, 2.222, 10.175], [0.259, 8.736, 14.65], [9.574, 1.588, 8.247], [8.809, 0.538, 10.442], [6.774, 3.96, 9.677], [8.869, 5.464, 11.527], [5.423, 3.707, 10.499], [1.025, 2.388, 5.574], [9.637, 4.157, 6.322], [4.038, 8.484, 5.783], [7.383, 0.137, 8.198], [5.687, 0.768, 6.389], [3.188, 1.318, 10.361], [4.184, 4.546, 11.087], [9.918, 6.092, 10.421], [10.448, 8.305, 8.864], [4.58, 1.01, 9.578], [7.717, 4.78, 10.66], [1.365, 6.654, 7.512], [8.922, 6.267, 7.943], [8.126, 7.914, 10.023], [2.331, 7.793, 9.794], [2.509, 8.99, 5.889], [8.244, 6.725, 12.348], [2.26, 10.498, 5.364], [2.82, 3.893, 10.519], [4.19, 7.248, 8.16], [8.236, 1.189, 9.066], [9.948, 6.637, 5.596], [6.011, 10.142, 7.53], [7.526, 5.428, 5.902], [3.914, 7.395, 9.744], [5.747, 3.474, 6.304], [2.546, 7.243, 14.044], [4.978, 2.168, 6.844], [1.087, 0.581, 16.46], [9.381, 4.308, 12.556], [4.911, 2.234, 8.487], [9.001, 5.64, 6.451], [6.651, 8.917, 12.104], [5.216, 6.1, 6.264], [1.629, 1.094, 7.788], [2.179, 2.47, 10.927], [0.963, 3.523, 7.951], [5.255, 9.537, 11.574], [9.352, 7.135, 9.261], [6.144, 10.116, 16.391], [1.992, 2.696, 14.107], [8.006, 8.186, 11.653], [4.219, 6.049, 10.554], [4.812, 8.503, 10.418], [1.866, 2.621, 12.497], [6.573, 4.87, 8.357], [2.074, 9.091, 7.442], [9.167, 9.161, 12.187], [5.535, 0.496, 10.816], [9.18, 1.292, 12.906], [4.308, 4.368, 12.685], [9.662, 0.151, 11.778], [6.244, 4.941, 6.75], [4.938, 7.596, 6.792], [1.471, 7.997, 8.437], [6.199, 8.6, 7.064], [1.042, 6.544, 5.913], [1.518, 5.007, 5.629], [0.704, 3.779, 6.349], [9.708, 9.168, 19.668], [4.773, 2.512, 19.992], [6.382, 6.518, 22.054], [9.882, 3.995, 21.864], [6.539, 3.614, 19.756], [8.132, 5.402, 22.346], [8.127, 9.282, 23.799], [8.286, 2.719, 19.783], [6.382, 3.993, 21.862], [8.151, 5.109, 16.732], [2.881, 6.517, 22.055], [9.897, 0.094, 18.293], [4.631, 5.403, 22.345], [1.13, 0.155, 22.331], [8.135, 6.843, 23.866], [2.988, 2.255, 18.169], [9.881, 1.274, 22.045], [2.948, 10.313, 18.118], [4.639, 10.182, 20.138], [8.41, 3.125, 15.298], [8.116, 5.204, 20.087], [4.629, 9.282, 23.803], [4.631, 6.842, 23.869], [1.203, 5.157, 20.259], [6.378, 9.246, 21.85], [4.63, 4.029, 23.815], [9.882, 6.52, 22.044], [4.629, 1.587, 23.86], [9.882, 9.249, 21.848], [6.382, 7.992, 23.436], [4.608, 6.098, 18.241], [3.034, 9.26, 15.373], [2.881, 9.243, 21.849], [8.052, 6.48, 18.449], [9.942, 3.816, 19.707], [8.046, 10.346, 20.231], [4.629, 5.11, 20.143], [1.13, 5.403, 22.344], [9.882, 7.99, 23.431], [1.132, 4.029, 23.816], [1.131, 1.586, 23.862], [1.13, 2.649, 19.989], [2.881, 7.992, 23.436], [2.88, 1.27, 22.044], [5.632, 8.719, 15.762], [4.706, 1.141, 18.486], [9.881, 2.736, 23.444], [6.381, 2.735, 23.442], [0.422, 2.897, 14.663], [9.928, 4.254, 16.339], [8.13, 4.028, 23.818], [0.942, 8.018, 19.728], [2.879, 3.993, 21.86], [3.351, 7.46, 19.027], [0.754, 0.048, 11.86], [4.629, 0.154, 22.33], [1.126, 6.842, 23.866], [6.381, 1.27, 22.048], [1.06, 1.263, 18.422], [2.945, 3.667, 19.759], [8.131, 1.587, 23.864], [2.723, 9.183, 19.77], [1.15, 10.488, 20.168], [6.185, 7.406, 18.578], [6.305, 2.433, 17.84], [1.13, 9.281, 23.802], [1.405, 6.426, 18.609], [8.131, 0.156, 22.33], [2.799, 3.909, 14.781], [0.138, 5.622, 15.163], [6.568, 9.072, 19.789], [2.881, 2.736, 23.44], [4.208, 6.284, 16.214], [9.338, 2.878, 13.685], [4.314, 7.684, 14.999], [7.598, 10.491, 15.873], [5.095, 6.55, 13.874], [2.829, 4.984, 18.209], [1.076, 7.191, 15.132], [8.186, 7.821, 20.063], [9.595, 9.761, 16.292], [10.4, 2.896, 17.786], [4.364, 4.914, 14.408], [2.575, 1.208, 14.441], [2.065, 9.578, 13.253], [4.83, 0.694, 16.348], [5.635, 3.941, 15.336], [6.273, 4.862, 18.096], [6.859, 3.666, 16.554], [4.136, 9.585, 12.712], [6.168, 10.095, 18.064], [10.106, 5.414, 18.227], [2.888, 0.308, 16.097], [1.419, 7.376, 16.878], [9.128, 8.107, 17.775]]}, "structure_after_r2SCAN": {"cell_angstrom": [10.5, 10.5, 29.0], "elements": "O O Si O Si O O O O O Si Si O O O O O O O Si O O Si O O O O O Si O O O O Si O Si O Si O O Si O O O Si O O O Si O Si Si Si Si Si O O O O O O O O O Si Si Si Si O Si O Si Hf O O O Hf Hf O O O O O O Hf Hf O O O O O O O O O O O O O O O Hf Hf O O Hf Hf O O Hf Hf O O O Hf O O Hf Hf Hf O Hf O O O O O Hf O O Hf Hf O Hf O O O O Hf Hf O O Hf Hf O Ti Ti O O O Ti O Dy O Ti O Dy O O O Ti O O O Ti O O", "tags": "00010011011110000011101100110101000001010110010010111111110011111000000011221221212122212111122122222211211112222122112211212112221121111212111211111111111111111111111", "positions_angstrom": [[3.497, 2.172, 6.229], [4.709, 10.22, 8.556], [0.591, 2.062, 8.591], [7.436, 2.541, 9.326], [2.102, 1.363, 6.239], [1.678, 7.81, 5.131], [0.798, 2.277, 10.159], [0.435, 9.037, 14.455], [9.574, 1.588, 8.247], [8.791, 0.566, 10.459], [6.808, 3.969, 9.673], [8.944, 5.469, 11.479], [5.479, 3.71, 10.527], [1.025, 2.388, 5.574], [9.637, 4.157, 6.322], [4.038, 8.484, 5.783], [7.383, 0.137, 8.198], [5.687, 0.768, 6.389], [3.216, 1.357, 10.398], [4.236, 4.594, 11.034], [9.986, 6.098, 10.381], [10.448, 8.305, 8.864], [4.588, 1.014, 9.58], [7.778, 4.79, 10.63], [1.365, 6.654, 7.512], [8.922, 6.267, 7.943], [8.14, 7.886, 9.997], [2.322, 7.763, 9.79], [2.509, 8.99, 5.889], [8.335, 6.718, 12.329], [2.26, 10.498, 5.364], [2.896, 3.952, 10.387], [4.19, 7.248, 8.16], [8.236, 1.189, 9.066], [9.948, 6.637, 5.596], [6.011, 10.142, 7.53], [7.526, 5.428, 5.902], [3.914, 7.421, 9.74], [5.747, 3.474, 6.304], [2.657, 7.56, 13.79], [4.978, 2.168, 6.844], [1.264, 0.871, 16.267], [9.505, 4.302, 12.461], [4.911, 2.234, 8.487], [9.001, 5.64, 6.451], [6.736, 8.904, 12.035], [5.216, 6.1, 6.264], [1.629, 1.094, 7.788], [2.216, 2.572, 10.861], [0.963, 3.523, 7.951], [5.337, 9.548, 11.592], [9.375, 7.128, 9.24], [6.3, 10.41, 16.152], [2.112, 2.926, 14.007], [8.091, 8.17, 11.618], [4.33, 6.09, 10.504], [4.692, 8.581, 10.484], [1.866, 2.835, 12.411], [6.573, 4.87, 8.357], [2.074, 9.091, 7.442], [9.252, 9.155, 12.127], [5.545, 0.507, 10.829], [9.304, 1.264, 12.935], [4.291, 4.491, 12.632], [9.713, 0.161, 11.739], [6.244, 4.941, 6.75], [4.938, 7.596, 6.792], [1.471, 7.997, 8.437], [6.199, 8.6, 7.064], [1.042, 6.544, 5.913], [1.518, 5.007, 5.629], [0.704, 3.779, 6.349], [9.882, 9.473, 19.436], [4.942, 2.83, 19.772], [6.562, 6.83, 21.819], [10.062, 4.307, 21.629], [6.69, 3.955, 19.522], [8.312, 5.714, 22.111], [8.308, 9.593, 23.565], [8.441, 3.06, 19.554], [6.562, 4.305, 21.627], [8.31, 5.416, 16.488], [3.062, 6.829, 21.82], [10.076, 0.399, 18.071], [4.811, 5.715, 22.111], [1.31, 0.467, 22.097], [8.315, 7.154, 23.631], [3.158, 2.562, 17.959], [10.061, 1.586, 21.811], [3.144, 10.623, 17.912], [4.824, 10.502, 19.918], [8.546, 3.348, 15.158], [8.277, 5.534, 19.854], [4.809, 9.594, 23.569], [4.812, 7.154, 23.634], [1.382, 5.476, 20.026], [6.559, 9.558, 21.615], [4.81, 4.34, 23.58], [10.062, 6.832, 21.809], [4.81, 1.899, 23.626], [10.062, 9.56, 21.613], [6.562, 8.304, 23.201], [4.769, 6.435, 17.932], [3.144, 9.478, 15.268], [3.062, 9.555, 21.615], [8.212, 6.796, 18.212], [10.105, 4.135, 19.477], [8.218, 10.65, 19.99], [4.804, 5.435, 19.893], [1.31, 5.715, 22.11], [10.062, 8.302, 23.196], [1.312, 4.341, 23.582], [1.311, 1.898, 23.628], [1.299, 2.974, 19.769], [3.062, 8.304, 23.202], [3.061, 1.581, 21.809], [5.811, 9.014, 15.488], [4.88, 1.454, 18.272], [10.062, 3.048, 23.209], [6.561, 3.047, 23.207], [0.541, 3.075, 14.587], [10.084, 4.56, 16.125], [8.31, 4.34, 23.583], [1.123, 8.338, 19.487], [3.06, 4.305, 21.626], [3.52, 7.776, 18.762], [0.806, 0.098, 11.704], [4.81, 0.465, 22.095], [1.307, 7.153, 23.631], [6.561, 1.582, 21.813], [1.219, 1.585, 18.213], [3.124, 3.99, 19.524], [8.311, 1.898, 23.629], [2.901, 9.487, 19.543], [1.341, 10.805, 19.941], [6.348, 7.716, 18.348], [6.465, 2.746, 17.631], [1.31, 9.593, 23.568], [1.583, 6.733, 18.385], [8.311, 0.468, 22.096], [2.881, 4.14, 14.724], [0.292, 5.888, 14.905], [6.742, 9.38, 19.555], [3.061, 3.047, 23.205], [4.342, 6.626, 15.91], [9.464, 2.912, 13.612], [4.508, 8.053, 14.586], [7.76, 10.792, 15.649], [5.187, 6.756, 13.571], [3.009, 5.297, 17.963], [1.224, 7.461, 14.917], [8.368, 8.13, 19.826], [9.756, 10.067, 16.077], [10.558, 3.205, 17.575], [4.437, 5.205, 14.306], [2.749, 1.438, 14.25], [2.175, 9.824, 13.142], [5.002, 0.992, 16.112], [5.776, 4.253, 15.135], [6.422, 5.186, 17.848], [7.014, 3.971, 16.343], [4.375, 9.562, 12.883], [6.319, 10.384, 17.823], [10.271, 5.726, 17.995], [3.06, 0.552, 15.927], [1.53, 7.669, 16.66], [9.272, 8.431, 17.535]]}, "notes_on_the_results": {"known_limit": "Where our DFT code holds a lanthanide's 4f shell in the core, it uses pslibrary's PAW files with an added f projector. That projector was set by agreement with VASP, so a repeat in VASP isn't wholly independent. "}, "run_times": ["melt and quench of 2 cells with the learned potential PET-MAD, 64 runs (167 atoms): 2,048 to 5,146 s each on 4 vCPUs (AMD EPYC, Intel Xeon).", "r²SCAN relaxation in our DFT code, 127 runs (167 atoms): 100 to 1,174 s each on 16 vCPUs (AMD EPYC, Intel Xeon).", "HSE06 single point in our DFT code, 4 runs (167 atoms): 507 to 1,115 s each on 16 vCPUs (AMD EPYC, Intel Xeon)."]}